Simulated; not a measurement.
{"formula": "Ba2Ta2O7", "space_group": "Cmcm", "property": "Seebeck coefficient against doping and temperature", "of": {"carriers": "holes"}, "method": {"name": "Boltzmann equation at a constant relaxation time, on HSE06's bands with spin–orbit coupling, as our own script fitted them to its levels and r²SCAN's", "program": "Our DFT code and BoltzTraP2 26.3.1", "known_error": "In our only tests with gaps over 1 eV in r²SCAN, on three oxides and TiCoSb, whose gaps reach 2.2 eV, it fell short of all 14 measured coefficients, typically by a third. Our checks add no k-points between the lines that a note describes, so a value can occasionally be off by several times what they show, above all where many bands cross near an edge, as in a supercell."}, "notes": ["Each mass is that of one parabolic band with as many holes and the same conductivity or Seebeck coefficient.", "The values without an axis are for grains of all orientations side by side.", "While one sign of carrier conducts, the coefficient depends on how the relaxation time changes with energy, and not on its length. The second set of values has scattering in proportion to the density of states, which in doped crystals missed measurements by more, nearly always falling short, and sometimes had the wrong sign.", "Doping only moves the Fermi level in the static crystal's bands, which is crude at 10²¹ per cm³. Phonon drag and polarons are left out, and whether the crystal can be so doped or so heated isn't calculated.", "The remaining notes are on the crystal's structure and ground state.", "In a wide-gap oxide of Ti, V, Nb, Ta, Mo or W, the gap in r²SCAN is typically 0 to 15% below the measured edge of absorption, by our tests."], "caution": "Some of these results are doubtful; see the notes after them.", "structure": {"cell": {"a": 4.042, "b": 27.365, "c": 5.882}, "sites": [["Ba", "4c", 0, 0.2962, 0.25], ["Ba", "4c", 0, 0.5528, 0.25], ["Ta", "4c", 0, 0.1614, 0.25], ["Ta", "4c", 0, 0.9436, 0.25], ["O", "4a", 0, 0, 0], ["O", "4c", 0, 0.45, 0.25], ["O", "4c", 0, 0.6518, 0.25], ["O", "8f", 0, 0.1012, 0.5022], ["O", "8f", 0, 0.2071, 0.022]], "relaxed_in": "r²SCAN", "starting_structure": "a calculated one from the Materials Project"}, "values": {"net_doping_per_cm3": [1e+18, 1e+19, 1e+20, 1e+21], "seebeck_coefficient_microvolt_per_K": {"300 K": [655, 458, 270, 112], "600 K": [768, 570, 374, 190], "900 K": [824, 625, 428, 236]}, "seebeck_coefficient_with_scattering_by_density_of_states_microvolt_per_K": {"300 K": [549, 352, 167, 44], "600 K": [676, 478, 283, 116], "900 K": [749, 551, 354, 172]}, "seebeck_coefficient_by_axis_microvolt_per_K": {"a": {"300 K": [714, 515, 318, 124], "600 K": [803, 605, 407, 218], "900 K": [856, 657, 459, 265]}, "b": {"300 K": [641, 444, 257, 106], "600 K": [754, 556, 360, 176], "900 K": [804, 606, 408, 215]}, "c": {"300 K": [636, 439, 252, 105], "600 K": [751, 553, 357, 174], "900 K": [805, 606, 409, 217]}}, "conductivity_over_relaxation_time_1e18_per_ohm_m_s": {"300 K": [0.013, 0.13, 1.3, 10], "600 K": [0.0092, 0.092, 0.9, 8.0], "900 K": [0.0074, 0.074, 0.73, 6.8]}, "conductivity_over_relaxation_time_by_axis_1e18_per_ohm_m_s": {"a": {"300 K": [0.0089, 0.09, 0.94, 9.7], "600 K": [0.0088, 0.088, 0.88, 8.5], "900 K": [0.0083, 0.083, 0.82, 8.1]}, "b": {"300 K": [0.013, 0.13, 1.2, 8.8], "600 K": [0.008, 0.08, 0.78, 6.7], "900 K": [0.0059, 0.059, 0.59, 5.4]}, "c": {"300 K": [0.018, 0.18, 1.6, 12], "600 K": [0.011, 0.11, 1.0, 8.9], "900 K": [0.0079, 0.079, 0.78, 7.1]}}, "fermi_level_below_the_valence_band_top_eV": {"300 K": [-0.12, -0.06, 0.0, 0.09], "600 K": [-0.33, -0.21, -0.09, 0.05], "900 K": [-0.55, -0.38, -0.2, -0.01]}, "conductivity_mass_in_electron_masses": {"300 K": [2.1, 2.2, 2.2, 2.8], "600 K": [3.1, 3.1, 3.1, 3.5], "900 K": [3.8, 3.8, 3.9, 4.1]}, "seebeck_mass_in_electron_masses": {"300 K": [3.5, 3.5, 3.7, 4.1], "600 K": [4.2, 4.2, 4.2, 4.4], "900 K": [4.3, 4.3, 4.3, 4.3]}, "highest_power_factor_over_relaxation_time_1e10_W_per_m_K2_s": {"300 K": 14, "600 K": 29, "900 K": 38}, "doping_at_that_power_factor_per_cm3": {"300 K": 5e+20, "600 K": 1e+21, "900 K": 1e+21}, "seebeck_coefficient_at_that_power_factor_microvolt_per_K": {"300 K": 150, "600 K": 190, "900 K": 236}, "gap_of_these_bands_eV": 4.35}, "ground_state": {"method": "r²SCAN", "program": "our DFT code", "energy_above_hull_meV_per_atom": 14, "magnetic_order": "none"}, "notes_on_the_results": {"notes": ["The bands are r²SCAN's, corrected by a fit to HSE06's own levels at 48 k-points. Near the edges the fit misses a point that is left out of it by about 8 meV, on average.", "The bands have a gap of 4.35 eV, against a gap of 3.38 eV in r²SCAN with spin–orbit coupling.", "The sums count the calculated bands' states within 1.2 eV of the band edges, with BoltzTraP2's limit on the Fermi function's argument (fd._FD_XMAX) set to 60. For the second set, our script finds the mean squared velocity at each energy in bins of 0.005 meV, on up to eight randomly shifted k-meshes.", "BoltzTraP2 interpolated the bands from 266 k-points that symmetry leaves distinct, and misses further points near the edges by about 3 meV. The crystal's lattice planes lie up to 13.7 Å apart, so each k-point near a band edge was put on a line of 12 across the zone, at right angles to those planes. As a check, the sums were repeated with lines of half as many, and with a Fourier series that is smoother from one line to the next, each time with other random shifts. That changes the given tables of Seebeck coefficients and conductivities by 5% or less, with a coefficient's size taken as at least 86 μV/K and at most 500.", "The highest power factor is sought among the dopings of 10¹⁷ to 10²¹ per cm³ that give the coefficient the carriers' own sign, and leave the Fermi level within 0.5 eV of the gap. At 600 and 900 K it is still rising at one of those limits.", "The remaining notes are on the crystal's structure and ground state.", "Only estimates put some other structures of this formula higher, so one may still be lower. They rest partly on a stored DFT result in VASP's r²SCAN, shifted by a fit to the scale of our DFT code's r²SCAN, and partly on a structure that a learned potential relaxed, and DFT didn't."]}, "run_times": {"this_property": ["Our DFT code, r²SCAN+SOC single point with band energies, 8 runs (22 atoms, 40 k-points): from 20 s (bands at 6 k-points) to 3.1 min (bands at 58 k-points) on 16 vCPUs, summing to 8.7 min.", "Gaussian-process model of a hybrid's correction to the bands, 4 runs: 1 to 2 s each on 4 vCPUs (Intel Xeon), summing to 6 s.", "Our DFT code, HSE06+SOC single point with band energies, 4 runs (22 atoms, 15 k-points, light settings): from 1.8 min to 2.5 min (both of those: bands at 12 k-points) on 32 vCPUs (AMD EPYC), summing to 8.0 min.", "BoltzTraP2, band interpolation and Boltzmann transport, 3 runs (22 atoms, 18 bands): from 17 s (266 irreducible k-points) to 21 s (140 irreducible k-points) on 4 vCPUs (AMD EPYC), summing to 56 s.", "Together these used 6.7 vCPU-hours."]}}